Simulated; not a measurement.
{"formula": "BiN2F3", "space_group": "P2_1/m", "property": "large polarons", "method": {"name": "r²SCAN+rVV10, by Fröhlich's model and Feynman's solution of it, from the band masses, the Born charges and the vibrations at Γ, with the response to a field in r²SCAN", "program": "dft", "known_error": "In our tests on six simple semiconductors and halides, the electrons' coupling lay within 20% of the value that follows from measurements in five (listed by Devreese, arXiv:cond-mat/0004497) and was half of it in CuCl (whose measured phonon we took from memory), and holes, edges of d or f bands and compounds of Pb, Bi or Po weren't tested."}, "notes": ["Spin–orbit coupling is left out. Where an edge is made of the levels of Bi, other than s levels, it can change that carrier's mass severalfold, and the other values change with the mass.", "Masses are in electron masses, at the polar phonons' energy from each band edge, and α is the Fröhlich coupling. The model leaves out short-range forces, which can trap a carrier whatever its α.", "Here k is in the reciprocal vectors of the cell that is given.", "The remaining notes are on the crystal's structure and ground state.", "Without spin–orbit coupling, the gap in r²SCAN+rVV10 of a compound of Pb, Bi or Po can be far wider than the real one, as it is in PbTe and Bi₂Te₃.", "With spin–orbit coupling a gap in r²SCAN+rVV10 is usually too narrow, so it needn't be nearer the real one than the gap without."], "caution": "Some of these results are doubtful; see the notes after them.", "values": {"electron_frohlich_coupling": 7.69, "electron_polaron_binding_meV": null, "electron_polaron_mass_m_e": null, "hole_frohlich_coupling": 10.1, "hole_polaron_binding_meV": null, "hole_polaron_mass_m_e": null, "mean_longitudinal_polar_phonon_meV": 40}, "structure": {"cell": {"a": 4.421, "b": 7.145, "c": 6.659, "beta": 86.03}, "sites": [["Bi", "2e", -0.0869, 0.25, 0.0629], ["N", "2e", 0.257, 0.25, 0.4631], ["N", "2e", 0.4801, 0.25, 0.5246], ["F", "2e", 0.399, 0.25, -0.0042], ["F", "4f", -0.0654, 0.0556, 0.8206]], "relaxed_in": "r²SCAN+rVV10", "starting_structure": "a calculated one from the Alexandria database"}, "ground_state": {"method": "r²SCAN+rVV10", "program": "dft", "energy_above_hull_meV_per_atom": 102, "magnetic_order": "none"}, "notes_on_the_results": {"notes": ["ε∞ is 2.39 and ε₀ is 9.17, and 1/ε∞ − 1/ε₀, as a mean over directions, is 0.290. The longitudinal polar modes that screen most lie between 24 and 61 meV.", "Electrons, at a point near k = (0.37, 0, −0.02): the conductivity mass is 1.8, and α uses ⟨√m⟩² = 1.9. Summed over the polar modes, α is 7.69, and with a mean phonon of 40 meV the length √(ħ/2mω) is 7.1 Å. The polaron is bound by 367 meV, and its mass is 62. By direction and band, the masses run from about 1.2 to 3.7 or more, so one mass stands for them only roughly. The polaron's binding and mass count as no value, since so strongly coupled a carrier may well trap itself and hop, which a large polaron's model doesn't describe.", "Holes, at a point near k = (0.5, 0.26, 0.08): the conductivity mass is 2.8, and α uses ⟨√m⟩² = 3.6. Summed over the polar modes, α is 10.06, and with a mean phonon of 39 meV the length √(ħ/2mω) is 5.2 Å. The polaron is bound by 529 meV, and its mass is 1500. With the band's anisotropy, the coupling is taken to add to the polaron's mass as α = 13.78 would in a round band. By direction and band, the masses run from about 1.8 to 33 or more, so one mass stands for them only roughly. The polaron's binding and mass count as no value, since so strongly coupled a carrier may well trap itself and hop, which a large polaron's model doesn't describe.", "The lowest vibration at Γ, at 32 cm⁻¹, is too near zero to tell whether the crystal would distort.", "The remaining notes are on the crystal's structure and ground state.", "The crystal's relaxation moved far from the starting structure."]}, "run_times": {"this_property": ["r²SCAN+rVV10 finite-difference Γ-point phonons with their ground state (12 atoms, 48 k-points): 29 s on 16 vCPUs (AMD EPYC).", "r²SCAN DFPT permittivity and Born charges with their ground state (12 atoms, 48 k-points, further k-points of its own for the field's response): 11 s on 16 vCPUs (AMD EPYC).", "r²SCAN+rVV10 single point with band energies, 2 runs (12 atoms, 48 k-points): 5 s (bands at 196 k-points) and 21 s (bands at 393 k-points) on 16 vCPUs.", "r²SCAN+rVV10 single point with band energies (12 atoms, 48 k-points, bands at 1 k-point): 10 s on 4 vCPUs (Intel Xeon).", "Together these used 18 vCPU-minutes."]}}